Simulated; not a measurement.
{"formula": "KBa2WO6", "space_group": "P2_1/c", "property": "band gap", "method": {"name": "HSE06, without phonons or spin–orbit coupling", "program": "dft", "known_error": "We have no test on such magnets, and in our tests on 44 magnetic insulators of 3d metals HSE06 missed the measured gap by 0.7 eV on average."}, "notes": ["The least direct gap is taken within one spin.", "HSE06's band edges were sought on its k-mesh, at points where the ground state's bands lie at or near their edges, and where its own levels pointed to a narrower gap. So a place that symmetry doesn't fix is usually taken from those bands, and is only rough.", "HSE06 with spin–orbit coupling isn't set up here for magnets.", "Spin–orbit coupling, which is left out, may change this gap.", "Coordinates of k are in the reciprocal axes of the conventional cell.", "The remaining notes are on the crystal's structure and ground state.", "Without a U, r²SCAN can turn an insulating oxide or halide with moments into a metal.", "r²SCAN can give a metal moments that are too large, or that the real one lacks, and can choose the wrong order."], "caution": "The crystal's structure or ground state is in some doubt; see the notes after the results.", "structure": {"cell": {"a": 6.071, "b": 6.402, "c": 10.471, "beta": 124.33}, "sites": [["K", "2a", 0, 0, 0], ["Ba", "4e", 0.2289, 0.0536, 0.744], ["W", "2d", 0.5, 0, 0.5], ["O", "4e", 0.205, 0.1624, 0.4638], ["O", "4e", 0.2823, 0.7492, 0.9405], ["O", "4e", 0.3842, 0.0449, 0.2899]], "relaxed_in": "r²SCAN", "starting_structure": "a calculated one from the Alexandria database"}, "values": {"band_gap_eV": 0.74, "gap_type": "indirect", "valence_top_at": "near k = (0.33, 0, −0.33)", "conduction_bottom_at": "Γ", "least_direct_gap_eV": 0.79, "least_direct_gap_at": "Γ", "band_gap_with_spin_orbit_eV": null, "sizes_of_the_largest_moments_within_atomic_spheres_μB": {"O": 0.27}}, "ground_state": {"method": "r²SCAN", "program": "dft", "energy_above_hull_meV_per_atom": 101, "band_gap_eV": 0.0, "band_gap_with_spin_orbit_eV": 0.0, "magnetic_order": "ferromagnetic", "kind_of_order_is_decided_in_this_method": false}, "notes_on_the_results": {"notes": ["Both edges belong to the minority spin.", "The structure was relaxed as a metal's, since r²SCAN leaves it no gap.", "The remaining notes are on the crystal's structure and ground state.", "The magnetic order is undecided, since the lowest states are too close to rank with confidence."]}, "run_times": {"this_property": ["HSE06 single point with band energies, 2 runs (20 atoms, 54 k-points, spin-polarised): 2.1 min (bands at 5 k-points) and 2.9 min (bands at 9 k-points) on 16 vCPUs (Intel Xeon).", "PBEsol+U single point (20 atoms, 8 k-points, spin-polarised): 6 s on 4 vCPUs (AMD EPYC).", "HSE06 single point (20 atoms, 54 k-points, spin-polarised): 4.1 min on 16 vCPUs (Intel Xeon).", "Together these used 2.4 vCPU-hours."]}}